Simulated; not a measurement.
{"formula": "K2BaCe3O8", "space_group": "R3m", "property": "refractive index and optical absorption", "method": {"name": "r²SCAN by independent particles, moved to HSE06's gap, without excitons, local fields, phonons or spin–orbit coupling", "program": "dft", "known_error": "In our tests on 54 crystals with direct gaps over 1.2 eV, it missed the refractive index measured below the gap by 3% on average, while Abbe numbers were about a quarter too high, and absorption near the edge was often only half the measured."}, "notes": ["r²SCAN misplaces the f levels of Ce, so the transitions from or to them are unreliable.", "The onsets share the error of HSE06's gap. In our three tests on gaps that end in an empty f level, HSE06 without spin–orbit coupling lay 0 to 1.1 eV above the measured optical gap.", "Coordinates of k are in the reciprocal axes of the conventional cell.", "The remaining notes are on the crystal's structure and ground state.", "The gap in r²SCAN is typically 20 to 30% too narrow, by our tests."], "caution": "Some of these results are doubtful; see the notes after them.", "structure": {"cell": {"a": 7.176, "c": 18.325}, "sites": [["K", "3a", 0, 0, 0], ["K", "3a", 0, 0, 0.3793], ["Ba", "3a", 0, 0, 0.6154], ["Ce", "9b", 0.1677, 0.8323, 0.8321], ["O", "3a", 0, 0, 0.2277], ["O", "3a", 0, 0, 0.7681], ["O", "9b", 0.1443, 0.8557, 0.1085], ["O", "9b", 0.187, 0.813, 0.5601]], "relaxed_in": "r²SCAN", "starting_structure": "a calculated one from the Alexandria database"}, "values": {"refractive_index_at_long_wavelengths": 1.89, "electronic_permittivity": 3.55, "refractive_index_at_589_nm": 1.94, "refractive_index_at_589_nm_by_polarisation": {"across c": 2.0, "along c": 1.81}, "birefringence_at_long_wavelengths": 0.167, "birefringence_at_589_nm": 0.19, "abbe_number": 24, "onset_of_direct_absorption_at_1_per_μm_eV": 4.3, "onset_above_band_gap_eV": 0.15, "onset_of_direct_absorption_at_10_per_μm_eV": 4.52, "direct_absorption_at_589_nm_per_μm": 0, "efficiency_of_an_ideal_solar_cell_0.5_μm_thick_by_direct_absorption_percent": 0.0}, "ground_state": {"method": "r²SCAN", "program": "dft", "energy_above_hull_meV_per_atom": 88, "magnetic_order": "none"}, "notes_on_the_results": {"notes": ["Every transition is moved up by 1.59 eV, which makes the least direct gap 4.17 eV, as in HSE06. That is also its band gap, to within 0.02 eV.", "The transition across r²SCAN's least direct gap, at a point near k = (0.23, 0.38, 1), is forbidden or nearly so: its Kane energy 2|p|²/m is under 0.01 eV. No transition at that point up to 3.0 eV higher has a mean Kane energy of 1 eV.", "The polarisations' onsets lie close together: their spread, from where one reaches 1 per μm to where all do, is 0.06 eV.", "Up to 11 eV, the mean ε₂, smoothed by 0.1 eV, has peaks of 3.1 at 5.1 eV, 3.7 at 6.5 eV, 3.2 at 7.5 eV and 3.4 at 10.3 eV.", "Spin–orbit coupling, which is left out, narrows the band gap by 0.08 eV, and may move the onsets by as much."]}, "run_times": {"this_property": ["HSE06 single point with band energies (14 atoms, 50 k-points, bands at 3 k-points): 79 s on 16 vCPUs (Intel Xeon).", "r²SCAN single point with independent-particle optics (14 atoms, 4×4×4 k-mesh, 151 bands, k·p interpolation between the k-points): 36 s on 4 vCPUs (Intel Xeon).", "r²SCAN single point with independent-particle optics (14 atoms, 4×4×4 k-mesh, 1 k-point for the optics, 67 empty bands): 33 s on 4 vCPUs (Intel Xeon).", "Together these used 26 vCPU-minutes."]}}